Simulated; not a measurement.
{"formula": "V2OF7", "space_group": "Cm", "property": "orbital make-up of the electronic states", "method": {"name": "r²SCAN+U+rVV10 (U = 1 eV on V), with Löwdin's projections of the states", "program": "our DFT code", "known_error": "In our tests on eleven compounds of Cr to Ni, VASP's U, which acts on other orbitals than our DFT code's, gave the d states 1 to 9 points more of the valence edge, in one made the lowest empty state another band's, and moved the d states' centre up by up to 0.4 eV and the anion's p down by up to 0.6 in the five where those were compared, while another choice of orbitals often changes a share by 10 to 60% of itself."}, "notes": ["Our DFT code projects the states on free atoms' orbitals, made orthogonal by Löwdin's method, and our own script averages over energy, so counts and shares are approximate.", "A shell's centre is the mean energy of the middle 80% of its filled states, over all its element's atoms, and its marks are the means around their 10% and 90% points. Its count includes its share of the bonds, so a formally empty shell has one too.", "What a shell has below the lowest energy that is counted, as in the 2s bands of N, O and F, is left out, so its count can be short.", "Energies are from the valence-band top, and states are counted down to −12 eV. A shell may have gaps between its marks, so its centre is a mean and needn't be a level. Weight in a distant band can pull a mark far out, and the centre too.", "The U lowers the filled states of the shell that it acts on and raises the empty ones, so these figures depend on its size.", "The shares of the highest filled and the lowest empty state are means over any states that are degenerate with them. Those within 0.3 eV can differ, since a flatter band nearby can outweigh that state.", "The rest of the states lies in shells that aren't named, such as most elements' outer s, or in no orbital, as between the atoms. Most metals' empty p shells aren't projected on, so their neighbours' counts and shares take in part of that weight.", "The remaining notes are on the crystal's structure and ground state.", "In our tests on five chlorides and bromides, the gap in r²SCAN with a U was up to 1.5 eV too narrow. We have tested no fluoride, whose gap may be several eV too narrow.", "r²SCAN+U+rVV10 can choose the wrong magnetic order, or give one to a crystal that really has none.", "A U can give moments to a compound with one d electron that really has none, as it does the metal SrVO₃, and VO₂, whose ions really pair."], "caution": "The crystal's structure or ground state is in some doubt; see the notes after the results.", "structure": {"cell": {"a": 9.655, "b": 5.97, "c": 6.713, "beta": 133.16}, "sites": [["V", "2a", 0, 0, 0], ["V", "2a", 0.0295, 0, 0.5396], ["O", "2a", 0.2203, 0, 0.8459], ["F", "2a", 0.1388, 0, 0.3848], ["F", "2a", 0.7896, 0, 0.9306], ["F", "2a", 0.8692, 0, 0.6156], ["F", "4b", 0.0725, 0.269, 0.0251], ["F", "4b", 0.4554, 0.2282, 0.4212]], "relaxed_in": "r²SCAN+U+rVV10 (U = 1 eV on V)", "starting_structure": "a calculated one from the Alexandria database"}, "values": {"filled_shells": {"V 3d": {"electrons_per_atom": 2.7, "centre_eV": -4.5, "lower_mark_eV": -6.0, "upper_mark_eV": -0.8}, "O 2p": {"electrons_per_atom": 4.4, "centre_eV": -3.03, "lower_mark_eV": -4.9, "upper_mark_eV": -2.1}, "F 2p": {"electrons_per_atom": 5.5, "centre_eV": -4.22, "lower_mark_eV": -5.8, "upper_mark_eV": -2.9}}, "shares_within_0.3_eV_of_the_valence_band_top_percent": {"V 3d": 72, "F 2p": 26, "the rest": 2}, "shares_within_0.3_eV_of_the_conduction_band_bottom_percent": {"V 3d": 80, "F 2p": 18, "the rest": 1}, "shares_of_the_highest_filled_state_percent": {"V 3d": 71, "F 2p": 27, "O 2p": 1, "the rest": 2}, "shares_of_the_lowest_empty_state_percent": {"V 3d": 82, "F 2p": 17, "the rest": 1}, "other_spins_edge_below_the_valence_band_top_eV": 2.04, "other_spins_edge_above_the_conduction_band_bottom_eV": 0.19, "top_and_bottom_have_opposite_spins": false}, "ground_state": {"method": "r²SCAN+U+rVV10", "program": "our DFT code", "energy_above_hull_meV_per_atom": 74, "magnetic_order": "ferromagnetic", "kind_of_order_is_decided_in_this_method": false}, "notes_on_the_results": {"notes": ["The remaining notes are on the crystal's structure and ground state.", "Another structure of this formula, one from the Materials Project in space group Pc, lies 47 meV per atom below the crystal.", "The magnetic order is undecided, since the lowest states are too close to rank with confidence.", "The gap depends on the order: in r²SCAN+U+rVV10 and on the same k-points, another state, with opposed spins and no net moment, has a gap that is 0.11 eV wider.", "The electrons with a U may settle in several states, and this is the lowest that a search found in this cell."]}, "run_times": {"this_property": ["Our DFT code, r²SCAN+U+rVV10 single point with density of states (10 atoms, 6×6×6 k-mesh, 13×13×13 k-mesh for the density of states, spin-polarised): 78 s on 16 vCPUs (AMD EPYC)."]}}